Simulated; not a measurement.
{"formula": "Cu2HgGeS4", "space_group": "Pmn2_1", "property": "effective masses", "method": {"name": "r²SCAN without spin–orbit coupling or phonons, as the bare bands' conductivity masses, averaged over each edge's carriers at 300 K", "program": "The DFT code and BoltzTraP2 26.3.1"}, "notes": ["A carrier's mass is the harmonic mean over directions.", "The distance to the next band is the least at one k-point, among the states within 0.1 eV of the edge.", "A density-of-states mass gives the effective density of states at 300 K, and can lie under the conductivity mass where a band isn't parabolic.", "The remaining notes are on the crystal's structure and ground state.", "The ground state's two gaps alone don't show whether spin–orbit coupling has inverted the bands.", "r²SCAN puts Cu's and Ag's filled d levels too high, so such a compound's gap is typically 0.6 to 1.1 eV too narrow, and can close."], "caution": "Some of these results are doubtful; see the notes after them.", "values": {"electron_mass_mₑ": 0.12, "electron_masses_by_direction_mₑ": {"along c": 0.11, "along a": 0.12, "along b": 0.13}, "electron_density_of_states_mass_mₑ": 0.1, "effective_density_of_conduction_states_at_300_K_per_cm3": 8.3e+17, "conduction_bottom_at": "Γ", "distance_to_the_next_conduction_band_eV": 0.65, "hole_mass_mₑ": 1.1, "hole_masses_by_direction_mₑ": {"along a": 0.68, "along b": 1.4, "along c": 1.7}, "hole_density_of_states_mass_mₑ": 1.3, "effective_density_of_valence_states_at_300_K_per_cm3": 3.8e+19, "valence_top_at": "Γ", "distance_to_the_next_valence_band_eV": 0.0}, "structure": {"cell": {"a": 7.705, "b": 6.544, "c": 6.315}, "sites": [["Cu", "4b", 0.2494, 0.17, 0], ["Hg", "2a", 0, 0.3448, 0.4949], ["Ge", "2a", 0, 0.6776, 0.0033], ["S", "2a", 0, 0.3433, 0.0911], ["S", "2a", 0, 0.7089, 0.6479], ["S", "4b", 0.2297, 0.8447, 0.1381]], "relaxed_in": "r²SCAN", "starting_structure": "a calculated one from the Materials Project"}, "ground_state": {"method": "r²SCAN", "program": "dft", "energy_above_hull_meV_per_atom": 1, "magnetic_order": "none"}, "notes_on_the_results": {"notes": ["The gap of these bands, 0.36 eV, is well under HSE06's with spin–orbit coupling, 1.18, so a light band's mass is probably too light."], "on_the_method": {"known_error": "These bands' gap is far from HSE06's, which our tests don't cover, and a light band's mass can then be off by a factor of two or more."}}, "run_times": {"this_property": ["r²SCAN single point with band energies, 6 runs (16 atoms, 72 k-points): from 11 s (bands at 39 k-points) to 2.0 min (bands at 320 k-points) on 16 vCPUs (AMD EPYC), summing to 5.3 min.", "r²SCAN single point with band energies (16 atoms, 72 k-points, bands at 1 k-point): 29 s on 4 vCPUs (AMD EPYC).", "BoltzTraP2, band interpolation and Boltzmann transport (16 atoms, 5 bands, 461 irreducible k-points): 11 s on 4 vCPUs (Intel Xeon).", "Together these used 88 vCPU-minutes."]}}